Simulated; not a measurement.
{"formula": "Sr2AgAu3Sn4", "space_group": "P-4m2", "property": "plasma frequency and Fermi velocity", "method": {"name": "r²SCAN", "program": "The DFT code and BoltzTraP2 26.3.1", "known_error": "In our tests on 28 metals, its plasma frequencies missed the measured ones by 13% in the median and were mostly too high, most of all in the magnets Fe and FeSn, at 1.7 and 2.6 times the measured."}, "notes": ["BoltzTraP2 interpolated the bands from 544 irreducible k-points. The sums over the Fermi surface are at 300 K, without spin–orbit coupling. The plasma frequency is Drude's, unscreened. All electrons are taken to have one mean free path λ, which isn't calculated. Correlations that make electrons heavier are left out."], "structure": {"cell": {"a": 4.687, "c": 11.454}, "sites": [["Sr", "2g", 0, 0.5, 0.2413], ["Ag", "1a", 0, 0, 0], ["Au", "1b", 0.5, 0.5, 0], ["Au", "2g", 0, 0.5, 0.6361], ["Sn", "1c", 0.5, 0.5, 0.5], ["Sn", "1d", 0, 0, 0.5], ["Sn", "2g", 0, 0.5, 0.8705]], "relaxed_in": "r²SCAN", "starting_structure": "a calculated one from the Alexandria database"}, "values": {"plasma_frequency_eV": 5.09, "rms_fermi_velocity_1e5_m_per_s": 8.39, "resistivity_times_mean_free_path_1e-16_ohm_m2": 16.4, "lowest_plasma_frequency_eV": 4.5, "highest_plasma_frequency_eV": 5.36, "resistivity_times_mean_free_path_along_best_axis_1e-16_ohm_m2": 14.4, "resistivity_times_mean_free_path_along_worst_axis_1e-16_ohm_m2": 22.5}, "ground_state": {"method": "r²SCAN", "program": "dft", "energy_above_hull_meV_per_atom": 0, "magnetic_order": "none"}, "notes_on_the_results": {"notes": ["The plasma frequency is 5.36 eV in the ab plane and 4.50 along c, with a root mean square of 5.09. On their own k-mesh, these sums have 0.35 states per eV and atom at the Fermi level.", "The resistivity times λ is 14.4 × 10⁻¹⁶ Ω m² in the ab plane and 22.5 along c, with a harmonic mean of 16.4."]}, "run_times": {"this_property": ["r²SCAN single point with band energies (10 atoms, 196 k-points, bands at 40 k-points): 26 s on 4 vCPUs (AMD EPYC).", "r²SCAN single point with band energies, 6 runs (10 atoms, 196 k-points): from 11 s (bands at 92 k-points) to 45 s (bands at 320 k-points) on 16 vCPUs (AMD EPYC), summing to 3.1 min.", "BoltzTraP2, band interpolation and Boltzmann transport, 4 runs (10 atoms): from 6 s (6 bands, 92 irreducible k-points) to 10 s (6 bands, 544 irreducible k-points) on 4 vCPUs (AMD EPYC), summing to 31 s.", "Together these used 54 vCPU-minutes."]}}